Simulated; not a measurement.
{"formula": "C7H8ClN3O4S2", "space_group": "P2_1", "property": "spin–orbit splittings at the band edges", "method": {"name": "r²SCAN with spin–orbit coupling", "program": "dft", "known_error": "In our tests on 11 semiconductors with no atom heavier than tellurium, r²SCAN's split-off energies were typically 5% under the measured ones (in Carrier and Wei, arXiv:cond-mat/0403409), while its gaps are usually too narrow, and its spin splittings have had only one test against measurement (Sakano et al., arXiv:1205.3005)."}, "notes": ["The bands, and so the gap, were made self-consistent with spin–orbit coupling, with no atom moved.", "Coordinates of k are in the reciprocal axes of the conventional cell.", "The remaining notes are on the crystal's structure and ground state.", "In a crystal of molecules, the gap in r²SCAN+rVV10 was typically 35 to 45% narrower than by G₀W₀ in our tests."], "structure": {"cell": {"a": 7.219, "b": 8.475, "c": 9.9, "beta": 111.1}, "sites": [["C", "2a", 0.0091, 0, 0.0811], ["C", "2a", 0.0001, 0.5268, 0.5432], ["C", "2a", 0.068, 0.9951, 0.3426], ["C", "2a", 0.1164, 0.9932, 0.5976], ["C", "2a", 0.2635, 0.9343, 0.3809], ["C", "2a", 0.3101, 0.9323, 0.6345], ["C", "2a", 0.382, 0.9061, 0.5237], ["H", "2a", 0.0286, 0.381, 0.9626], ["H", "2a", 0.0707, 0.5839, 0.0031], ["H", "2a", 0.1482, 0.5733, 0.568], ["H", "2a", 0.1819, 0.5787, 0.8128], ["H", "2a", 0.2666, 0.1368, 0.1496], ["H", "2a", 0.385, 0.0371, 0.9624], ["H", "2a", 0.4437, 0.6206, 0.1023], ["H", "2a", 0.4679, 0.3628, 0.45], ["O", "2a", 0.2952, 0.7422, 0.1853], ["O", "2a", 0.3491, 0.3381, 0.1974], ["O", "2a", 0.3586, 0.7581, 0.8624], ["O", "2a", 0.4406, 0.4419, 0.7128], ["N", "2a", 0.0492, 0.5257, 0.7949], ["N", "2a", 0.2221, 0.0231, 0.1169], ["N", "2a", 0.4952, 0.0214, 0.9225], ["S", "2a", 0.3539, 0.8988, 0.2426], ["S", "2a", 0.4604, 0.8772, 0.8114], ["Cl", "2a", 0.014, 0.0283, 0.7279]], "relaxed_in": "r²SCAN+rVV10", "starting_structure": "a measured one from the Crystallography Open Database"}, "values": {"r²SCAN_gap_without_the_coupling_eV": 3.5, "r²SCAN_gap_with_the_coupling_eV": 3.5, "valence_top_at": "near k = (0.5, 0, −0.38)", "conduction_bottom_at": "Γ", "valence_spin_splitting_meV": 0, "conduction_spin_splitting_meV": 0, "conduction_spin_splitting_coefficient_α_eV_Å": "under 0.05"}, "ground_state": {"method": "r²SCAN+rVV10", "program": "dft", "energy_above_hull_meV_per_atom": 282, "magnetic_order": "none"}, "notes_on_the_results": {"notes": ["Without the coupling, neither edge is a threefold level that lies clear of the other bands, so no split-off energy is given.", "Spins at the valence edge: the band's two branches lie within 1 meV of each other. The edge lies 0.085 Å⁻¹ from the zone-boundary point k = (0.5, 0, −0.5), where time reversal makes them meet, and 4.5 meV higher than the band there. That is more than the splitting, so the edge has been moved by something else, and no linear coefficient describes it.", "Spins at the conduction edge: the band's two branches lie within 1 meV of each other. Near Γ they have no splitting that is linear in k, or one with a coefficient under 0.05 eV Å."]}, "run_times": {"this_property": ["r²SCAN single point, 2 runs (50 atoms): 7 s (20 k-points) and 55 s (72 k-points) on 16 vCPUs.", "r²SCAN single point with band energies, 2 runs (50 atoms, 20 k-points): 20 s (bands at 35 k-points) and 64 s (bands at 88 k-points) on 16 vCPUs.", "r²SCAN+SOC single point with band energies (50 atoms, 20 k-points, with a search for the band edges over many further k-points): 2.4 min on 16 vCPUs (AMD EPYC).", "Together these used 77 vCPU-minutes."]}}